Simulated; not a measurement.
{"formula": "Li3AmSb2", "space_group": "P-3m1", "property": "phonon spectrum", "method": {"name": "harmonic phonons by finite displacements in r²SCAN", "program": "The DFT code for the forces and phonopy 4.13 for the interpolation, with our own scripts for the force constants and sums", "known_error": "In our tests on crystals that r²SCAN makes magnetic metals, the highest optical frequency at Γ, without any longitudinal shift, was typically 4% from the measured one and at worst 19% (12 crystals), but it gave a stable ferromagnet (hcp Co) a large imaginary mode in two programs."}, "notes": ["The force constants are from frozen waves at 4 distinct wavevectors, on a superlattice that is at least 9 Å across.", "The electrons are smeared by 0.15 eV, which weakens any anomaly that comes from the Fermi surface.", "On a superlattice under 10 Å across the displacements may be off by 5% or more, since it has few of the long waves on which they rest.", "The sums over the modes are given whether or not the crystal survives to each temperature, and leave out anharmonicity, thermal expansion, the electrons' part and the spins' part.", "The k-points can move a metal's low modes far: in our tests a denser mesh raised one by half in one metal, and made a large imaginary one real in another.", "An instability that the Fermi surface causes between the calculated wavevectors could be missed, as could a weak one to a uniform strain.", "The Debye temperature is that of a Debye spectrum with the same mean frequency, and can lie far from the usual one, which rests on the sound waves.", "The dispersion's lines are in the reciprocal axes of the conventional cell, and run from Γ up to the wave that doubles the primitive cell. A point with * is interpolated, which is least sure for the lowest branches, and can make a real mode imaginary. On a superlattice under 10 Å across, a low mode with * can be off by half or more, as one was in our test of HfVGe.", "The vibrations are calculated without spin–orbit coupling, which can shift them with such heavy atoms.", "We haven't tested the vibrations of any compound of Np, Pu, Am or Cm against measurement.", "The remaining notes are on the crystal's structure and ground state.", "Nearly all the compounds of Am from which the hull is built are copies of like elements' compounds, so a missing competing phase is likelier than usual.", "A partly filled 5f shell has several states in r²SCAN, and a calculation can end in one that is up to 0.1 eV per atom above the lowest, with another gap and another ranking of the magnetic orders. In our tests, r²SCAN's volumes for metals with moments on americium ran from 4 to 15% too large. In our tests against measurement, r²SCAN bound trivalent americium too weakly, by about 0.8 eV for each Am atom, and tetravalent by 0.4. So it can make americium divalent where it really isn't.", "The ground state's moments on americium are the spins alone, without the orbital moments that spin–orbit coupling brings. In trivalent americium, the usual kind, the orbital moment cancels the spin, so americium may really have no moment.", "DFT can miss strong correlation in the 5f bands of americium, so the real states at the Fermi level may be quite different.", "r²SCAN can give a metal moments that are too large, or that the real one lacks, and can choose the wrong order."], "values": {"has_imaginary_modes": false, "highest_frequency_cm-1": 383, "optical_frequencies_at_gamma_cm-1": [86, 86, 96, 96, 105, 111, 203, 203, 228, 266, 277, 358, 358, 378, 378], "frequencies_at_zone_boundary_cm-1": {"A": [36, 36, 65, 69, 69, 75, 102, 102, 117, 202, 202, 221, 273, 277, 360, 360, 377, 377], "L": [53, 57, 73, 84, 86, 98, 107, 115, 119, 192, 196, 199, 276, 299, 357, 364, 378, 382], "M": [58, 66, 68, 86, 87, 94, 99, 116, 116, 194, 197, 201, 272, 297, 357, 361, 380, 383]}, "dispersion_cm-1": {"(ζ, 0, 0)": {"ζ = 0": [0, 0, 0, 86, 86, 96, 96, 105, 111, 203, 203, 228, 266, 277, 358, 358, 378, 378], "ζ = 1/8*": [22, 24, 38, 82, 86, 98, 98, 104, 112, 201, 202, 223, 271, 276, 358, 360, 377, 378], "ζ = 1/4*": [42, 44, 62, 79, 90, 97, 100, 105, 114, 199, 200, 211, 274, 283, 358, 363, 375, 380], "ζ = 3/8*": [56, 58, 69, 81, 89, 96, 98, 113, 116, 198, 198, 201, 272, 293, 357, 362, 379, 382], "ζ = 1/2": [58, 66, 68, 86, 87, 94, 99, 116, 116, 194, 197, 201, 272, 297, 357, 361, 380, 383]}, "(ζ, ζ, 0)": {"ζ = 0": [0, 0, 0, 86, 86, 96, 96, 105, 111, 203, 203, 228, 266, 277, 358, 358, 378, 378], "ζ = 1/6*": [38, 57, 63, 85, 89, 95, 100, 107, 114, 197, 200, 209, 275, 284, 359, 365, 373, 382], "ζ = 1/4*": [52, 66, 67, 87, 92, 99, 102, 112, 112, 192, 199, 200, 276, 287, 361, 368, 373, 383], "ζ = 1/3*": [60, 63, 63, 95, 95, 98, 104, 111, 111, 194, 196, 196, 281, 281, 362, 371, 378, 378], "ζ = 1/2": [58, 66, 68, 86, 87, 94, 99, 116, 116, 194, 197, 201, 272, 297, 357, 361, 380, 383]}, "(0, 0, ζ)": {"ζ = 0": [0, 0, 0, 86, 86, 96, 96, 105, 111, 203, 203, 228, 266, 277, 358, 358, 378, 378], "ζ = 1/8*": [12, 12, 19, 83, 83, 97, 97, 101, 113, 203, 203, 227, 267, 277, 358, 358, 378, 378], "ζ = 1/4*": [23, 23, 38, 77, 77, 94, 100, 100, 115, 202, 202, 225, 269, 277, 359, 359, 378, 378], "ζ = 3/8*": [33, 33, 54, 72, 72, 84, 101, 101, 117, 202, 202, 222, 272, 277, 360, 360, 377, 377], "ζ = 1/2": [36, 36, 65, 69, 69, 75, 102, 102, 117, 202, 202, 221, 273, 277, 360, 360, 377, 377]}}, "density_of_states": {"bin_width_cm-1": 20, "percent_of_modes": [0, 2, 8, 8, 17, 16, 0, 0, 0, 11, 5, 0, 0, 6, 5, 0, 0, 4, 14, 4]}, "mean_frequency_cm-1": 189, "mean_frequency_by_element_cm-1": {"Li": 289, "Am": 73, "Sb": 97}, "debye_temperature_of_the_mean_frequency_K": 363, "widest_gap_cm-1": 73, "branch_groups": [{"branches": 9, "range_cm-1": [0, 119], "kinetic_energy_percent": {"Sb": 64, "Am": 33}}, {"branches": 3, "range_cm-1": [192, 228], "kinetic_energy_percent": {"Li": 95}}, {"branches": 2, "range_cm-1": [266, 299], "kinetic_energy_percent": {"Li": 98}}, {"branches": 4, "range_cm-1": [357, 383], "kinetic_energy_percent": {"Li": 98}}], "zero_point_energy_meV_per_atom": 35.2, "vibrational_free_energy_meV_per_atom": {"50 K": 34, "100 K": 30, "200 K": 10, "298 K": -21, "600 K": -156, "1000 K": -393}, "vibrational_entropy_J_per_K_mol_atoms": {"50 K": 4.9, "100 K": 12.8, "200 K": 25.2, "298 K": 34.0, "600 K": 50.6, "1000 K": 63.1}, "isochoric_heat_capacity_J_per_K_mol_atoms": {"50 K": 8.3, "100 K": 14.7, "200 K": 20.7, "298 K": 22.8, "600 K": 24.4, "1000 K": 24.7}, "isochoric_specific_heat_at_298_K_J_per_g_K": 0.27, "mean_on_site_force_constant_N_per_m": {"Li": 37, "Am": 87, "Sb": 79}, "rms_displacement_along_one_axis_at_298_K_Å": {"Li": 0.148, "Am": 0.093, "Sb": 0.099}, "rms_displacement_along_one_axis_at_0_K_Å": {"Li": 0.097, "Am": 0.033, "Sb": 0.04}, "rms_displacement_by_axis_at_298_K_Å": {"Li": {"c": 0.159, "perpendicular to c": 0.142}, "Am": {"c": 0.089, "perpendicular to c": 0.094}, "Sb": {"c": 0.104, "perpendicular to c": 0.097}}}, "structure": {"cell": {"a": 4.606, "c": 7.29}, "sites": [["Li", "1a", 0, 0, 0], ["Li", "2d", "1/3", "2/3", 0.147], ["Am", "1b", 0, 0, 0.5], ["Sb", "2d", "1/3", "2/3", 0.7527]], "relaxed_in": "r²SCAN", "starting_structure": "a guess, made by putting other elements into another crystal's structure, with its cell estimated from like compounds, by learned potentials and a fit to DFT's volumes"}, "ground_state": {"method": "r²SCAN", "program": "dft", "energy_above_hull_meV_per_atom": 1, "magnetic_order": "antiferromagnetic"}, "notes_on_the_results": {"notes": ["The zone's boundary is listed only where a wave doubles the cell. The softest mode there has 61% of its kinetic energy on Am and 38% on Sb, and moves the atoms mostly perpendicular to c. Am moves furthest.", "The forces are those of its calculated antiferromagnetic order at 0 K."]}, "run_times": {"this_property": ["r²SCAN single point, 26 runs (spin-polarised): from 3.4 min (12 atoms, 432 k-points) to 20 min (24 atoms, 216 k-points) on 16 vCPUs, summing to 3.2 h.", "phonopy, phonon spectrum and thermal properties from given force constants (6 atoms): 2 s on 4 vCPUs (AMD EPYC).", "phonopy, phonon density of states from given force constants (6 atoms): 2 s on 4 vCPUs (AMD EPYC).", "phonopy, phonon dispersion from given force constants (6 atoms): 2 s on 4 vCPUs (AMD EPYC).", "Together these used 51 vCPU-hours."]}}